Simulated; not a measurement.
{"formula": "C8H6N6NiZn", "space_group": "C2/c", "property": "electronic permittivity and Born charges", "method": {"name": "HSE06 perturbation theory, with the ions held, on the structure from r²SCAN+rVV10", "program": "dft", "known_error": "In our tests of HSE06 on 19 crystals without moments, the electronic permittivity was typically 2% from the measured one, and at worst 35% too low, but no tested crystal was molecular or hydrogen-bonded."}, "notes": ["The indices and the reflectance, at normal incidence, hold well below the gap and above the vibrations, and the polarisability is by Clausius and Mossotti's relation. A single permittivity is a mean over directions, and the single index and the reflectance follow from the mean electronic permittivity. The principal indices are listed lowest first, and the birefringence is their spread.", "Tensors have x along a and y in the plane of a and b, and a Born tensor is that of the atom at its site's listed position, with a row for each direction of the field. An element's sites are numbered in the structure's order.", "The structure's stability wasn't tested in HSE06.", "The remaining notes are on the crystal's structure and ground state.", "The gap in r²SCAN+rVV10 is typically 20 to 30% too narrow, by our tests."], "caution": "The crystal's structure or ground state is in some doubt; see the notes after the results.", "structure": {"cell": {"a": 12.521, "b": 7.524, "c": 12.266, "beta": 100.28}, "sites": [["Zn", "4e", 0, 0.143, 0.25], ["Ni", "4c", 0.25, 0.25, 0], ["C", "8f", 0.1248, 0.2916, 0.6108], ["C", "8f", 0.1319, 0.3609, 0.5026], ["C", "8f", 0.1544, 0.111, 0.9078], ["C", "8f", 0.159, 0.2453, 0.1006], ["N", "8f", 0.0946, 0.019, 0.8508], ["N", "8f", 0.0992, 0.2417, 0.1626], ["N", "8f", 0.138, 0.419, 0.4166], ["H", "8f", 0.0533, 0.3463, 0.6384], ["H", "8f", 0.1975, 0.3284, 0.6696], ["H", "8f", 0.1191, 0.147, 0.6073]], "relaxed_in": "r²SCAN+rVV10", "starting_structure": "a measured one from the Crystallography Open Database"}, "values": {"electronic_permittivity": 2.45, "refractive_index": 1.57, "principal_refractive_indices": [1.508, 1.551, 1.636], "birefringence": 0.127, "reflectance_below_the_gap": 0.049, "electronic_polarisability_Å3_per_formula_unit": 22.1, "electronic_permittivity_tensor": [[2.51, 0, -0.13], [0, 2.28, 0], [-0.13, 0, 2.57]], "born_charges_e": [{"site": "Zn", "mean": 2.42, "tensor": [[2.61, 0, -0.07], [0, 1.99, 0], [-0.09, 0, 2.66]]}, {"site": "Ni", "mean": -0.19, "tensor": [[-0.47, -0.53, 0.29], [-0.63, 0.45, -0.47], [0.16, -0.37, -0.54]]}, {"site": "C1", "mean": -0.03, "tensor": [[0.03, -0.04, 0.04], [0, 0.04, 0.09], [0.05, 0.09, -0.16]]}, {"site": "C2", "mean": 0.26, "tensor": [[0.16, 0.01, -0.14], [0.01, 0.18, -0.21], [-0.1, -0.14, 0.44]]}, {"site": "C3", "mean": 0.5, "tensor": [[0.56, 0.36, 0.18], [0.37, 0.35, 0.35], [0.2, 0.36, 0.58]]}, {"site": "C4", "mean": 0.52, "tensor": [[0.78, 0.11, -0.47], [0.23, 0.12, 0.04], [-0.45, 0.12, 0.67]]}, {"site": "N1", "mean": -1.05, "tensor": [[-1.03, -0.48, -0.46], [-0.43, -0.97, -0.47], [-0.45, -0.55, -1.14]]}, {"site": "N2", "mean": -1.03, "tensor": [[-1.37, -0.16, 0.68], [-0.27, -0.56, 0.22], [0.68, 0.13, -1.16]]}, {"site": "N3", "mean": -0.62, "tensor": [[-0.55, -0.08, 0.02], [-0.1, -0.71, -0.02], [0, -0.03, -0.6]]}, {"site": "H1", "mean": 0.11, "tensor": [[0.1, 0.06, 0.03], [0.04, 0.13, 0.03], [0.04, 0.01, 0.1]]}, {"site": "H2", "mean": 0.11, "tensor": [[0.07, -0.04, 0.01], [-0.04, 0.13, 0.01], [-0.01, -0.01, 0.13]]}, {"site": "H3", "mean": 0.11, "tensor": [[0.18, -0.02, 0.01], [-0.01, 0.07, -0.01], [0.01, 0, 0.08]]}]}, "ground_state": {"method": "r²SCAN+rVV10", "program": "dft", "energy_above_hull_meV_per_atom": 272, "magnetic_order": "none"}, "notes_on_the_results": {"notes": ["The remaining notes are on the crystal's structure and ground state.", "Its volume ends 7% smaller than in the measured structure from which it began."]}, "run_times": {"this_property": ["HSE06 single point (44 atoms, 4 k-points): 17 s on 16 vCPUs (Intel Xeon).", "HSE06 DFPT permittivity and Born charges with their ground state (44 atoms, 4 k-points, further k-points of its own for the field's response): 2.5 min on 16 vCPUs (Intel Xeon).", "Together these used 45 vCPU-minutes."]}}